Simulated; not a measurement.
{"formula": "LaCoIrO6", "space_group": "P312", "property": "electronic permittivity and Born charges", "method": {"name": "HSE06 perturbation theory, with the ions held, on the structure from r²SCAN+U (U = 2.3 eV on Co), in its magnetic order and averaged over that order's domains", "program": "dft", "known_error": "In our tests of HSE06 on 15 magnetic insulators, beside four in which it gave no value or didn't finish, the electronic permittivity was typically 6% from the measured one, and no crystal's mean error was much over 10%, except in two compounds of Eu, whose values were 20 and 51% too high, but no tested crystal had a moment on a 4d or 5d metal."}, "notes": ["The indices and the reflectance, at normal incidence, hold well below the gap and above the vibrations, and the polarisability is by Clausius and Mossotti's relation. A single permittivity is a mean over directions, and the single index and the reflectance follow from the mean electronic permittivity. The principal indices are listed lowest first, and the birefringence is their spread.", "Tensors have x along a and y in the plane of a and b, and a Born tensor is that of the atom at its site's listed position, with a row for each direction of the field.", "The structure's stability wasn't tested in HSE06.", "The values leave out spin–orbit coupling.", "The remaining notes are on the crystal's structure and ground state.", "The magnetic orders were compared without spin–orbit coupling, which is strong on Ir, and can change which is lowest.", "r²SCAN+U can choose the wrong magnetic order, or give one to a crystal that really has none."], "caution": "Some of these results are doubtful; see the notes after them.", "values": {"electronic_permittivity": 6.37, "refractive_index": 2.52, "principal_refractive_indices": [2.271, 2.642, 2.642], "birefringence": 0.37, "reflectance_below_the_gap": 0.187, "electronic_polarisability_Å3_per_formula_unit": 17.6, "electronic_permittivity_tensor": [[6.98, 0, 0], [0, 6.98, 0], [0, 0, 5.16]], "born_charges_e": [{"site": "La", "mean": 5.01, "tensor": [[4.08, 0, 0], [0, 4.08, 0], [0, 0, 6.86]]}, {"site": "Co", "mean": 2.77, "tensor": [[3.61, 0, 0], [0, 3.61, 0], [0, 0, 1.1]]}, {"site": "Ir", "mean": 6.16, "tensor": [[6.9, 0, 0], [0, 6.9, 0], [0, 0, 4.68]]}, {"site": "O", "mean": -2.32, "tensor": [[-2.96, -0.14, -1.23], [-1.09, -1.9, 0.19], [-0.98, 0.7, -2.11]]}]}, "structure": {"cell": {"a": 5.053, "c": 5.208}, "sites": [["La", "1a", 0, 0, 0], ["Co", "1d", "1/3", "2/3", 0.5], ["Ir", "1f", "2/3", "1/3", 0.5], ["O", "6l", 0.0035, 0.3724, 0.7028]], "relaxed_in": "r²SCAN+U (U = 2.3 eV on Co)", "starting_structure": "a calculated one from the Alexandria database"}, "ground_state": {"method": "r²SCAN+U", "program": "dft", "energy_above_hull_meV_per_atom": 8, "magnetic_order": "antiferromagnetic", "kind_of_order_is_decided_in_this_method": false}, "notes_on_the_results": {"notes": ["Where the gap without exact exchange is narrow or closed, as it is here, HSE06's electronic permittivity can be far off.", "The remaining notes are on the crystal's structure and ground state.", "The magnetic order is undecided, since the states that were compared may fill their orbitals differently.", "In its magnetic order, a distortion shifts atoms by up to 0.01 Å, which is averaged out in the structure that is given.", "The crystal has moments on Ir, which has no U, and in our tests on such compounds the gap in r²SCAN+U was typically a third of HSE06's."]}, "run_times": {"this_property": ["HSE06 single point (36 atoms, 18 k-points, spin-polarised): 2.0 min on 16 vCPUs (AMD EPYC).", "HSE06 DFPT permittivity and Born charges with their ground state (36 atoms, 18 k-points, further k-points of its own for the field's response, spin-polarised): 12 min on 32 vCPUs (AMD EPYC).", "Together these used 6.7 vCPU-hours."]}}